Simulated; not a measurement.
{"formula": "CaLa15Y4", "space_group": "P4/mmm", "property": "Bader charges", "method": {"name": "r²SCAN, with Bader's analysis of the density", "program": "our DFT code", "known_error": "In our tests on over 100 crystals, our DFT code's and VASP's mean charges of an element differed by 0.01 e in the median, and by about 0.3 e at most, in perchlorates, where our DFT code's match a calculation with all the electrons."}, "notes": ["Sites are numbered by element in the order of the structure's list, and are given only where an element's atoms differ by 0.05 e or more.", "A Bader charge is not an oxidation state: in a salt it's usually smaller, and in an alloy it also counts how the atoms share the space.", "Our own script averages the atoms' charges, and gives any maximum of the density on a bond between two like atoms of a non-metal or metalloid to those atoms.", "The remaining notes are on the crystal's structure and ground state.", "r²SCAN can give a metal moments that are too large, or that the real one lacks, and can choose the wrong order."], "caution": "Some of these results are doubtful; see the notes after them.", "values": {"mean_charges_e": null}, "structure": {"cell": {"a": 5.335, "c": 26.87}, "sites": [["Ca", "1a", 0, 0, 0], ["La", "1c", 0.5, 0.5, 0], ["La", "2e", 0, 0.5, 0.5], ["La", "2h", 0.5, 0.5, 0.203], ["La", "2h", 0.5, 0.5, 0.401], ["La", "4i", 0, 0.5, 0.105], ["La", "4i", 0, 0.5, 0.3018], ["Y", "2g", 0, 0, 0.2022], ["Y", "2g", 0, 0, 0.4009]], "relaxed_in": "r²SCAN", "starting_structure": "a calculated one from the Alexandria database"}, "ground_state": {"method": "r²SCAN", "program": "our DFT code", "energy_above_hull_meV_per_atom": 0, "magnetic_order": "antiferromagnetic"}, "notes_on_the_results": {"notes": ["A run for this analysis departs from the ground state's: a moment differs by 1.47 μB. So one of the two isn't converged, or they are in different states. For that reason its figures, which follow, don't count as the crystal's values.", "Bader charges, in e, as each element's mean: Ca +1.02, La −0.06 and Y −0.02.", "Where an element's atoms differ, their charges by site are: La1 −0.31, La2 +0.01, La3 +0.01, La4 +0.02, La5 −0.19 and La6 +0.01.", "The atoms' regions have mean volumes, in Å³, of: Ca 20.0, La 40.1 and Y 35.7."]}, "run_times": {"this_property": ["Our DFT code, r²SCAN single point with Bader charges (40 atoms, 144 k-points, spin-polarised): 24 min on 16 vCPUs (Intel Xeon).", "Our DFT code, r²SCAN single point with Bader charges (40 atoms, 144 k-points, spin-polarised): 59 min on 32 vCPUs (Intel Xeon).", "Together these used 38 vCPU-hours."]}}